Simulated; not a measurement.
{"formula": "MgZrN2", "space_group": "I4_1/amd", "property": "point defect", "of": {"defect": "Nb on Zr's site"}, "method": {"name": "HSE06 supercell at one k-point, with the atoms held where r²SCAN left them after a search in PBEsol, and corrected for its size", "program": "VASP 6.6.1, with our DFT code for the band gap and the permittivities, and pydefect 0.10.1 for the correction", "known_error": "Twenty donors' levels were 0.13 eV from measured ones on average, but the eight deeper than 0.1 eV were 0.3 off and the worst 1.2."}, "notes": ["Charges from +1 to −1 were calculated, in a supercell of 80 atoms whose images lie 10.0 Å apart. There, at one mean-value k-point, away from Γ, VASP relaxed ten defect structures with PBEsol, and then, with r²SCAN, the best at each charge that the defect held. A relaxation stops, often at its first step in the second functional, once it is predicted to gain under 4 meV more in the first or 8 meV in the second, and that gain is counted. One that runs out of steps may have up to 50 meV left. The size correction (after Kumagai and Oba) uses a static permittivity of 42 to 56 by axis.", "Only the nearest neighbours are listed, so longer bonds may be left out.", "A shallow level's depth isn't the hybrid's own, since the model takes its mass and permittivity from the study in r²SCAN."], "caution": "Some of these results are doubtful; see the notes after them.", "values": {"host_band_gap_eV": 1.6, "stable_charges": [1, 0], "transition_levels": [{"charges": "+1/0", "above_valence_band_eV": 1.6, "below_conduction_band_eV": 0.0, "kind": "shallow donor"}]}, "structure": {"origin_choice": 2, "cell": {"a": 4.457, "c": 9.209}, "sites": [["Mg", "4a", 0, 0.75, 0.125], ["Zr", "4b", 0, 0.25, 0.375], ["N", "8e", 0, 0.25, 0.1347]], "relaxed_in": "r²SCAN", "starting_structure": "a calculated one from the Materials Project"}, "ground_state": {"method": "r²SCAN", "program": "our DFT code", "energy_above_hull_meV_per_atom": 0, "magnetic_order": "none"}, "notes_on_the_results": {"notes": ["VASP then ran HSE06 on two of the defect's structures and on the perfect cell, with the atoms held. Those are the states that were stable in r²SCAN or might become so, with any other spin that lay lowest in PBEsol but that neither of the two could hold, and the hybrid hasn't tested any other charge. The valence-band top is the perfect cell's highest level, moved by r²SCAN's step from its k-point to the true top, and the gap of 1.6 eV is HSE06's by our DFT code.", "As the Fermi level rises through the gap, the defect's charge goes from +1 to 0. (+1/0) is shallow: no deeper state of its electron was found, and a hydrogen-like model with a calculated band mass of 0.29 free-electron masses binds it by under 0.01 eV. No negative state was found to be stable in the gap.", "Counting from the valence-band top, the study from r²SCAN's energies, in the same gap, has (+1/0) shallow, under 0.01 eV from the conduction-band bottom by a hydrogen-like model.", "At a charge of +1, it has 6 N at 2.14 to 2.19 Å, where Zr had 6 N at 2.22 Å.", "Where Nb has a partly filled d or f shell, its levels are less sure, since its structures and spins come from semilocal functionals, and a hybrid too can misplace such a shell. At a charge of −1 the extra electrons spread widely from each of the search's usual starting structures that settled in PBEsol, whose conduction band lies too low. So four distorted starting structures were relaxed again at a k-point where that band lies 0.55 eV higher. The lowest structure that kept those electrons localised was relaxed in r²SCAN at the usual k-point, and kept them there too.", "The remaining notes are on the crystal's structure and ground state.", "At its size, the gap in r²SCAN is typically 20 to 40% too narrow, by our tests, and can be under half the real one."]}, "run_times": {"this_property": ["Our DFT code, r²SCAN single point (8 atoms, 5×5×5 k-mesh): 2 s on 4 vCPUs (AMD EPYC 9R45).", "Our DFT code, HSE06 single point (8 atoms, 147 k-points): 9.7 min on 16 vCPUs (Intel Xeon).", "Our DFT code, r²SCAN single point with band energies (8 atoms, 245 k-points, bands at 4 k-points): 4 s on 4 vCPUs (Intel Xeon 6975P-C).", "Our DFT code, r²SCAN DFPT Γ-point phonons, permittivity and Born charges with their ground state (8 atoms, 245 k-points, 980-point k-mesh for the density and further k-points of its own for the field's response): 32 s on 16 vCPUs (Intel Xeon).", "pydefect, finite-size charge corrections, 13 runs: 2 to 3 s each on 4 vCPUs, summing to 29 s.", "Its runs, timed or not, include those on the perfect crystal, and the semilocal search for the defect's structures."]}}